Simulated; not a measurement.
{"formula": "SrB2S4", "space_group": "P2_1/c", "property": "large polarons", "method": {"name": "r²SCAN, by Fröhlich's model and Feynman's solution of it, from the band masses, the Born charges and the vibrations at Γ", "program": "dft", "known_error": "In our tests on six simple semiconductors and halides, the electrons' coupling lay within 20% of the value that follows from measurements in five (listed by Devreese, arXiv:cond-mat/0004497) and was half of it in CuCl (whose measured phonon we took from memory), and holes, edges of d or f bands and compounds of Pb, Bi or Po weren't tested."}, "notes": ["Masses are in electron masses, at the polar phonons' energy from each band edge, and α is the Fröhlich coupling. The model leaves out short-range forces, which can trap a carrier whatever its α.", "The remaining notes are on the crystal's structure and ground state.", "The gap in r²SCAN is typically 20 to 30% too narrow, by our tests."], "values": {"electron_frohlich_coupling": 2.89, "electron_polaron_binding_meV": 80, "electron_polaron_mass_m_e": 2.6, "hole_frohlich_coupling": 3.02, "hole_polaron_binding_meV": 84, "hole_polaron_mass_m_e": 2.9, "mean_longitudinal_polar_phonon_meV": 27}, "structure": {"cell": {"a": 6.512, "b": 14.204, "c": 6.12, "beta": 109.98}, "sites": [["Sr", "4e", 0.1889, 0.1032, 0.3043], ["B", "4e", 0.2709, 0.7278, 0.8202], ["B", "4e", 0.4657, 0.5839, 0.5689], ["S", "4e", 0.0857, 0.7389, 0.0062], ["S", "4e", 0.2673, 0.0075, 0.8563], ["S", "4e", 0.3708, 0.5998, 0.8301], ["S", "4e", 0.4724, 0.1957, 0.0609]], "relaxed_in": "r²SCAN", "starting_structure": "a measured one from the Crystallography Open Database"}, "ground_state": {"method": "r²SCAN", "program": "dft", "energy_above_hull_meV_per_atom": 0, "magnetic_order": "none"}, "notes_on_the_results": {"notes": ["ε∞ is 4.84 and ε₀ is 9.64, and 1/ε∞ − 1/ε₀, as a mean over directions, is 0.103. The longitudinal polar modes that screen most lie between 13 and 83 meV. One mean stands for them only roughly.", "Electrons, at Γ: the conductivity mass is 1.4, and α uses ⟨√m⟩² = 1.3, over 2 bands. Summed over the polar modes, α is 2.89, and with a mean phonon of 27 meV the length √(ħ/2mω) is 10.3 Å. The polaron is bound by 79.9 meV, and its mass is 2.6. The bands' mixing, which is left out, would make the polaron heavier. By direction and band, the masses run from about 0.91 to 3.0 or more, so one mass stands for them only roughly.", "Holes, at Γ: the conductivity mass is 1.3, and α uses ⟨√m⟩² = 1.5. Summed over the polar modes, α is 3.02, and with a mean phonon of 27 meV the length √(ħ/2mω) is 9.9 Å. The polaron is bound by 83.6 meV, and its mass is 2.9. With the band's anisotropy, the coupling adds to the polaron's mass, to first order, as α = 3.72 would in a round band. By direction and band, the masses run from about 0.57 to 3.3 or more, so one mass stands for them only roughly.", "Each band within 0.12 eV of an edge is calculated out to 0.4 Å⁻¹ from it, and interpolated smoothly between the calculated directions. The conductivity mass is from the carriers' mean squared speed in those bands, by Boltzmann's weights. Their kT is set to two fifths of the phonons' energy, so that a parabolic band's current would be carried at that energy.", "For the coupling and the range of masses, a band is taken as a parabola in each direction, which understates α and the polaron's mass where it flattens further out. Where it doesn't reach the phonons' energy, the parabola is fitted where it comes nearest to that, and is rough. In the coupling, a split-off band counts by its Boltzmann factor at 300 K, or is left out if it's over 0.04 eV away and flat in some direction. A polaron's mass is the conductivity mass times the factor that Feynman's whole solution gives for the ellipsoid that best fits its band."]}, "run_times": {"this_property": ["r²SCAN DFPT Γ-point phonons, permittivity and Born charges with their ground state (28 atoms, 20 k-points, 80-point k-mesh for the density and further k-points of its own for the field's response): 2.5 min on 16 vCPUs (AMD EPYC).", "r²SCAN single point with band energies, 3 runs (28 atoms, 20 k-points): from 7 s (bands at 10 k-points) to 27 s (bands at 105 k-points) on 16 vCPUs (AMD EPYC), summing to 43 s.", "r²SCAN single point with band energies (28 atoms, 20 k-points, bands at 5 k-points): 15 s on 4 vCPUs (AMD EPYC).", "Together these used 53 vCPU-minutes."]}}